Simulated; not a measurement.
{"step": "N(CH3)2* → CH3NCH2* + H*", "face": "NbSi₂(10-12)", "about": "Part of a network of reactions for the thermal atomic layer deposition of NbSi2 on itself. The slab was cut from the crystal at rev-vdW-DF2's lattice (a = 4.810, c = 6.607 Å), and is 7.6 Å thick, with its lowest 52% of atoms held and Si outermost. In rev-vdW-DF2 it had the lowest surface energy, by only 1 to 3%, of 24 endings of 6 low-index faces that aren't polar, each in its smallest cell, at chemical potentials midway between those of the film's equilibria with its two neighbouring solids. In rev-vdW-DF2's tests of this slab with Cl, CO and an adatom, a finer k-mesh than the energies' moved an energy of adsorption by up to 0.006 eV (0.5%), a wider cell (where the site was the same) by 0.01 eV (1.0%), and more held layers by 0.03 eV (2.5%), where the percentages are of those energies' mean size.", "method": "Plane-wave PAW DFT in our DFT code. rev-vdW-DF2 made the structures and vibrations, from starts that learned potentials proposed, and r²SCAN+rVV10, optB88-vdW and RPBE are single points on those structures. optB88-vdW is close kin to rev-vdW-DF2, so their agreement shows little, and RPBE has no dispersion, so it binds large fragments too weakly. A star marks what is adsorbed. Each fragment is alone in its cell on a clean face, where a film that grows is crowded and rough. Energies are electronic, with no zero-point energy unless they say so. The slab is Nb27Si60, with its lowest 45 atoms held, in a cell of 1.53 nm² by 25 Å, with a dipole correction. Its k-mesh is 2×2 shifted for structures and 3×3 shifted for energies, which are extrapolated from a Gaussian smearing of 0.2 eV. Each energy had a search for lower electronic states. rev-vdW-DF2's also tested for a magnet, and the other methods have spin only where it found one. Wavenumbers are with the slab held still, so by the reduced mass the stretch of a bond to one of its atoms is too low, by up to about half where that atom is much the lighter. Reactants and products are each at their lowest found, and apart, from runs that aren't among those timed here. Atoms count as bonded within 1.22 times the sum of their covalent radii plus 0.1 Å, and hollows of different stacking aren't told apart.", "search": "The learned potential PET-MAD began 18 scans and 40 guesses with the bonds half made, and refined the lowest, which it also tried at 24 other places. Another learned potential climbed from 32 copies of the lowest tops. DFT tried 4 of the lowest paths, and a lower one may exist. Moves between sites and conformers are taken to be faster than the step. One calculator jumped between all these structures, which is the likely cause of any warning on its trajectory's energy.", "known_errors": ["Against 15 barriers of small molecules on Ru, Rh, Ir and NiAl, derived from measurements (three are those of functionals that match molecular beams, one of them RPBE), the mean absolute error was 0.41 eV (46% of the mean size) in rev-vdW-DF2, 0.50 (55%) in r²SCAN+rVV10, 0.35 (39%) in optB88-vdW and 0.16 (18%) in RPBE. On average rev-vdW-DF2 put the 7 from the gas 0.56 eV (77%) too low, the 5 splittings on the surface 0.29 eV (31%) too low and the 3 recombinations 0.28 eV (22%) too high. In rev-vdW-DF2, 29 differences between them of over 0.2 eV (0.87 on average) were 58% off, and 86% had the right sign. So rev-vdW-DF2 missed our pass mark (0.2 eV and 25%, with differences under 50% off and 85% right in sign). RPBE met it. Trends between faces are barely tested. No measured case had a halogen, a precursor or a large ligand, or was on Mo or a silicide.", "A random 162 steps were searched again on PET-MAD alone, about three times as hard and from another seed. In rev-vdW-DF2 its top was over 0.1 eV lower (about 14% of a typical barrier) in 24, and that much higher in 11. Only 10 of the lower ones were converged saddles that lead to the products, and those were at most 0.5 eV lower.", "As a test of the program alone, VASP made r²SCAN+rVV10 single points on the same structures for 1099 steps of smaller fragments without spin. Its barriers differed from our DFT code's by a mean 0.004 eV (0.6% of their mean size), and by at most 0.03."], "outcome": "The top is a saddle that was converged on DFT's forces, with a negative curvature along its mode. DFT relaxations from its two sides gave the structures before and after it. Those could stop at 0.05 eV/Å, so either may be a shelf and no true minimum.", "top_above_the_reactants_eV": {"rev-vdW-DF2": 1.36, "r²SCAN+rVV10": 1.52, "optB88-vdW": 1.45, "RPBE": 1.46, "range": "0.16 eV, 11% of their mean size (0.16 eV without RPBE)"}, "reaction_energy_eV": {"rev-vdW-DF2": 0.27, "r²SCAN+rVV10": 0.28, "optB88-vdW": 0.28, "RPBE": 0.38, "range": "0.11 eV, 36% of their mean size (0.01 eV without RPBE)", "signs": "agree"}, "rates": {"about": "By transition-state theory, at kT/h over the highest in free energy of the top and the two sides, with no tunnelling, diffusion or count of equivalent paths. Where two fragments meet, a constant is per site, and is to be multiplied by both coverages. The adsorbate's atoms vibrate harmonically on a rigid slab, with imaginary modes and those under 50 cm⁻¹ raised to that, which understates the entropy of what is loosely bound.", "°C": [200, 300, 400], "forward": {"rev-vdW-DF2_zero_point_change_to_the_top_eV": -0.17, "rev-vdW-DF2_prefactor_over_the_top_at_300_°C_per_s": "5.1e+12", "log10_rate_constant_per_s": {"rev-vdW-DF2": [0.0, 2.3, 3.9], "r²SCAN+rVV10": [-1.8, 0.8, 2.6], "optB88-vdW": [-1.0, 1.4, 3.1], "RPBE": [-1.1, 1.4, 3.1], "range": [1.8, 1.5, 1.3], "range_without_RPBE": [1.8, 1.5, 1.3]}}, "backward": {"rev-vdW-DF2_zero_point_change_to_the_top_eV": -0.03, "rev-vdW-DF2_prefactor_over_the_top_at_300_°C_per_s": "1.2e+13", "log10_rate_constant_per_s": {"rev-vdW-DF2": [1.8, 3.8, 5.2], "r²SCAN+rVV10": [0.1, 2.4, 4.1], "optB88-vdW": [0.9, 3.1, 4.6], "RPBE": [1.9, 3.9, 5.3], "range": [1.8, 1.5, 1.2], "range_without_RPBE": [1.7, 1.4, 1.1]}}}, "in_rev-vdW-DF2": {"apart": {"N(CH3)2*": "N to 1 Nb and 1 Si", "CH3NCH2*": "C to 1 Si; N to 1 Nb and 1 Si", "H*": "H to 1 Nb and 1 Si"}, "along_the_path": {"before": {"eV_against_the_top_on_the_structures_mesh": -0.94, "parting_C6–H8_Å": 1.1, "bonded": "N to 1 Nb and 1 Si"}, "top": {"eV_against_the_top_on_the_structures_mesh": 0.0, "parting_C6–H8_Å": 1.5, "bonded": "N to 1 Nb and 1 Si; C to 1 Nb; H to 2 Nb"}, "after": {"eV_against_the_top_on_the_structures_mesh": -0.44, "parting_C6–H8_Å": 2.17, "bonded": "N to 1 Nb and 1 Si; C to 1 Nb; H to 2 Nb"}}, "at_the_top": {"bonds_to_the_slab_Å": {"N5–Si(s)": [1.85], "N5–Nb(s)": [2.35], "C6–Nb(s)": [2.4], "H8–Nb(s)": [1.93, 2.23]}, "own_bonds_Å": {"C1–H2": 1.1, "C1–H3": 1.1, "C1–H4": 1.1, "C1–N5": 1.47, "N5–C6": 1.42, "C6–H7": 1.1, "C6–H9": 1.1}, "bader_charge_e": -0.88, "bader_charges_e": {"C1": 0.32, "H2": 0.02, "H3": 0.02, "H4": 0.03, "N5": -1.4, "C6": 0.18, "H7": 0.05, "H8": -0.16, "H9": 0.06}, "work_function_eV": {"clean": 4.98, "with_it": 4.37}, "d_band_centre_of_the_bonded_atoms_when_clean_eV": 0.62, "largest_move_of_a_slab_atom_Å": 0.25, "wavenumbers_cm-1": "1032i 122 157 207 263 278 307 429 516 660 916 952 1048 1074 1097 1174 1212 1378 1403 1419 1433 1496 2917 2941 2982 3012 3022", "structure_Å": "C1 0.00 0.00 2.24; H2 -0.11 -1.07 2.48; H3 -0.05 0.59 3.17; H4 0.98 0.16 1.77; N5 -1.06 0.43 1.33; C6 -2.38 0.03 1.63; H7 -2.43 -0.92 2.19; H8 -3.03 0.47 0.35; H9 -3.05 0.78 2.08; Nb(s) -1.83 -0.72 -0.58; Si(s) -0.86 1.83 0.14; Nb(s) -3.17 2.09 -1.17"}}, "run_times": ["a search for a fragment's poses with the learned potential PET-MAD (96 atoms): 576 s on 16 vCPUs (AMD EPYC).", "a search for a step's saddles with the learned potential PET-MAD (96 atoms): 660 s on 16 vCPUs (Intel Xeon).", "rev-vdW-DF2 search for a saddle and its ends in our DFT code, with the learned potential PET-MAD choosing the steps, 2 runs (96 atoms): 421 to 591 s each on 16 vCPUs (AMD EPYC).", "rev-vdW-DF2 relaxation of a slab in our DFT code (87 atoms): 33 s on 16 vCPUs (AMD EPYC).", "rev-vdW-DF2 single point on a slab in our DFT code, with a search for lower electronic states, 3 runs (87 to 96 atoms): 16 to 311 s each on 16 vCPUs (AMD EPYC).", "r²SCAN+rVV10 single point on a slab in our DFT code, with a search for lower electronic states, 2 runs (87 to 96 atoms): 89 to 573 s each on 16 vCPUs (AMD EPYC, Intel Xeon).", "optB88-vdW single point on a slab in our DFT code, with a search for lower electronic states, 2 runs (87 to 96 atoms): 46 to 48 s each on 16 vCPUs (AMD EPYC).", "RPBE single point on a slab in our DFT code, with a search for lower electronic states, 2 runs (87 to 96 atoms): 24 to 92 s each on 16 vCPUs (AMD EPYC, Intel Xeon).", "searches for saddles and their ends with a learned potential, and not DFT (96 atoms): 8 s on one shared H100.", "rev-vdW-DF2 force constants of an adsorbate by finite differences in our DFT code, 2 runs (96 atoms): 543 to 635 s each on 16 vCPUs (AMD EPYC)."]}